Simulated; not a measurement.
{"material": "Pb(111) on SiC(10−10) (4H structure)", "family": "metal films on covalent crystals", "design": {"metal": "Pb(111)", "substrate": "4H-SiC(10-10)"}, "interface": "Pb(111) on SiC(10−10) (4H structure)", "metal_structure": "fcc", "model": "A clean film on a clean face, at 0 K. It is strained to a common cell with at least six of its atoms to a layer, and never to a smaller one or a multiple of that, even where the two lattices match, so it usually meets the face at many different sites. The work of adhesion is the work to part them, or twice the metal's surface energy if that is less. The contact angle follows from it by the Young–Dupré equation.", "method": "r²SCAN+rVV10 with PAW at 450 eV, in the DFT code. The learned potential PET-MAD searched for the face's reconstruction and the film's placing, and DFT relaxed the lowest that it found, with the ceramic's lower half held and the film's outer layers rigid. There is no dipole correction. Each material's crystal and surface energy, and an insulator's band edges, were calculated once beforehand, and aren't among this design's timed runs.", "check_against_measurements": {"summary": "This method failed its check. The work of adhesion was compared with published wetting, mostly read at second hand. Nearly all is of liquid drops, whose works were divided by 0.78, the median ratio of the liquids' measured tensions to the calculated surface energies. On 27 pairs, changes were 0.65 J/m² off, where 0.45 was allowed and predicting none gives 0.61, and the values were 0.7 J/m² too high on average, perhaps because the measured faces were oxidised. Changes of metal on one crystal were 0.44 off, against 0.70, and changes of crystal 0.92, against 0.36. The angle was not scored, and the height and the barrier are unchecked. Only six of the listed crystals were compared, and no film of Sb, Bi or a compound.", "properties": {}}, "caution": "Some of these results are doubtful; see the notes after them.", "work_of_adhesion_J_per_m2": 0.93, "work_to_part_J_per_m2": 1.81, "work_to_part_before_sides_relax_J_per_m2": 2.6, "work_to_part_by_PET_MAD_J_per_m2": 1.61, "given_back_as_sides_relax_J_per_m2": {"film": 0.45, "ceramic": 0.34}, "contact_angle_degrees": 0, "metal_surface_energy_J_per_m2": 0.47, "ceramic_surface_energy_mean_of_both_faces_J_per_m2": 3.38, "first_layer_above_highest_ceramic_atom_angstrom": 2.02, "first_layer_to_nearest_ceramic_atom": {"Pb–Si": {"least_angstrom": 2.77, "mean_angstrom": 2.97, "film_atoms": 6, "film_atoms_near_the_least": 4, "near_means_within_angstrom": 0.35}, "Pb–C": {"least_angstrom": 2.39, "mean_angstrom": 2.83, "film_atoms": 6, "film_atoms_near_the_least": 4, "near_means_within_angstrom": 0.35}}, "in_the_top_angstrom_of_a_cell_of_the_bare_face": "3 C and 3 Si", "area_angstrom2": 61.9, "film_principal_strains": [0.0135, -0.0421], "angle_as_laid_between_film_shortest_in_plane_bond_and_face_shortest_repeat_degrees": 28.6, "k_mesh": [4, 3, 1], "electron_barrier_with_HSE06_edges_eV": 1.71, "ceramic_HSE06_gap_on_its_mesh_eV": 3.14, "barrier_range_over_the_middle_atoms_eV": 0.76, "barrier_definition": "The bulk's HSE06 conduction edge, lined up on the electrostatic potential at the slab's middle atoms, less the slab's r²SCAN+rVV10 Fermi level. The range is the span of those atoms' line-ups. That span is between single sites of a thin, relaxed slab, and isn't the mean's error. In 173 test designs the innermost atoms alone moved the mean by at most about 0.25 eV.", "bulk_HSE06_and_r2SCAN_edges_seconds_on_16_CPUs": 20, "crystals": ["SiC is indexed in P63mc, with a = 3.075 Å, c = 10.067 Å, as DFT relaxed it. It started from the Materials Project's entry mp-11714, which PET-MAD relaxed first."], "structure_relaxed_by_PET_MAD": {"cell_angstrom": [[6.149, 0.0, 0.0], [0.0, 10.067, 0.0], [0.0, 0.0, 31.966]], "elements": ["Si", "Si", "C", "C", "Si", "Si", "Si", "Si", "C", "C", "C", "C", "Si", "Si", "C", "C", "Si", "Si", "C", "C", "Si", "Si", "Si", "Si", "C", "C", "C", "C", "Si", "Si", "C", "C", "Si", "Si", "C", "C", "Si", "Si", "Si", "Si", "C", "C", "C", "C", "Si", "Si", "C", "C", "Si", "Si", "C", "C", "Si", "Si", "Si", "Si", "C", "C", "C", "C", "Si", "Si", "C", "C", "Pb", "Pb", "Pb", "Pb", "Pb", "Pb", "Pb", "Pb", "Pb", "Pb", "Pb", "Pb", "Pb", "Pb", "Pb", "Pb", "Pb", "Pb", "Pb", "Pb", "Pb", "Pb", "Pb", "Pb"], "positions_angstrom": [[1.537, 7.661, 5.551], [4.612, 7.661, 5.551], [1.537, 9.376, 5.5], [4.612, 9.376, 5.5], [6.149, 0.084, 6.136], [3.075, 0.084, 6.136], [0.0, 4.964, 6.415], [3.075, 4.964, 6.415], [0.0, 1.916, 6.32], [3.075, 1.916, 6.32], [0.0, 6.797, 6.117], [3.075, 6.797, 6.117], [1.538, 2.467, 7.105], [4.612, 2.467, 7.105], [1.538, 4.372, 7.177], [4.612, 4.372, 7.177], [0.0, 7.592, 8.034], [3.075, 7.592, 8.034], [0.0, 9.459, 8.021], [3.075, 9.459, 8.021], [1.537, 0.012, 8.9], [4.612, 0.012, 8.9], [1.537, 5.043, 8.969], [4.612, 5.043, 8.969], [1.537, 1.894, 8.959], [4.612, 1.894, 8.959], [1.537, 6.922, 8.884], [4.612, 6.922, 8.884], [0.0, 2.517, 9.816], [3.075, 2.517, 9.816], [0.0, 4.41, 9.816], [3.075, 4.41, 9.816], [1.537, 7.573, 10.7], [4.612, 7.573, 10.7], [1.536, 9.456, 10.693], [4.613, 9.456, 10.694], [6.149, 0.017, 11.578], [3.074, 0.015, 11.573], [-0.002, 5.042, 11.616], [3.073, 5.043, 11.616], [-0.0, 1.903, 11.619], [3.075, 1.902, 11.615], [-0.0, 6.929, 11.568], [3.075, 6.927, 11.569], [1.539, 2.537, 12.496], [4.609, 2.538, 12.497], [1.536, 4.426, 12.502], [4.61, 4.427, 12.504], [3.074, 7.546, 13.379], [-0.002, 7.551, 13.378], [3.074, 9.446, 13.343], [6.149, 9.453, 13.355], [1.546, 10.042, 14.242], [4.603, 10.045, 14.24], [1.529, 5.084, 14.321], [4.61, 5.087, 14.324], [1.552, 1.864, 14.307], [4.596, 1.866, 14.307], [1.532, 6.945, 14.229], [4.614, 6.948, 14.232], [6.149, 2.547, 15.099], [3.073, 2.586, 15.148], [6.144, 4.383, 15.1], [3.068, 4.426, 15.121], [9.239, 5.292, 17.41], [6.159, 4.382, 17.525], [10.766, 8.168, 16.359], [7.682, 8.125, 16.358], [9.289, 11.987, 17.873], [6.192, 11.1, 17.601], [5.253, 5.586, 20.755], [8.431, 3.797, 20.569], [5.232, 8.885, 20.642], [8.313, 7.146, 20.63], [5.355, 12.27, 20.637], [8.353, 10.45, 20.607], [7.075, 5.536, 23.606], [4.0, 3.859, 23.606], [7.075, 8.892, 23.606], [4.0, 7.214, 23.606], [7.075, 12.247, 23.606], [4.0, 10.57, 23.606], [9.125, 5.536, 26.466], [6.05, 3.859, 26.466], [9.125, 8.892, 26.466], [6.05, 7.214, 26.466], [9.125, 12.248, 26.466], [6.05, 10.57, 26.466]]}, "structure_relaxed_by_DFT": {"cell_angstrom": [[6.149, 0.0, 0.0], [0.0, 10.067, 0.0], [0.0, 0.0, 31.966]], "elements": ["Si", "Si", "C", "C", "Si", "Si", "Si", "Si", "C", "C", "C", "C", "Si", "Si", "C", "C", "Si", "Si", "C", "C", "Si", "Si", "Si", "Si", "C", "C", "C", "C", "Si", "Si", "C", "C", "Si", "Si", "C", "C", "Si", "Si", "Si", "Si", "C", "C", "C", "C", "Si", "Si", "C", "C", "Si", "Si", "C", "C", "Si", "Si", "Si", "Si", "C", "C", "C", "C", "Si", "Si", "C", "C", "Pb", "Pb", "Pb", "Pb", "Pb", "Pb", "Pb", "Pb", "Pb", "Pb", "Pb", "Pb", "Pb", "Pb", "Pb", "Pb", "Pb", "Pb", "Pb", "Pb", "Pb", "Pb", "Pb", "Pb"], "positions_angstrom": [[1.537, 7.661, 5.551], [4.612, 7.661, 5.551], [1.537, 9.376, 5.5], [4.612, 9.376, 5.5], [6.149, 0.084, 6.136], [3.075, 0.084, 6.136], [0.0, 4.964, 6.415], [3.075, 4.964, 6.415], [0.0, 1.916, 6.32], [3.075, 1.916, 6.32], [0.0, 6.797, 6.117], [3.075, 6.797, 6.117], [1.538, 2.467, 7.105], [4.612, 2.467, 7.105], [1.538, 4.372, 7.177], [4.612, 4.372, 7.177], [0.0, 7.592, 8.034], [3.075, 7.592, 8.034], [0.0, 9.459, 8.021], [3.075, 9.459, 8.021], [1.537, 0.012, 8.9], [4.612, 0.012, 8.9], [1.537, 5.043, 8.969], [4.612, 5.043, 8.969], [1.537, 1.894, 8.959], [4.612, 1.894, 8.959], [1.537, 6.922, 8.884], [4.612, 6.922, 8.884], [0.0, 2.517, 9.816], [3.075, 2.517, 9.816], [0.0, 4.41, 9.816], [3.075, 4.41, 9.816], [1.538, 7.57, 10.693], [4.613, 7.57, 10.692], [1.538, 9.452, 10.691], [4.614, 9.452, 10.692], [6.152, 0.012, 11.575], [3.076, 0.011, 11.571], [0.001, 5.042, 11.608], [3.076, 5.042, 11.607], [0.003, 1.898, 11.617], [3.077, 1.897, 11.612], [0.0, 6.926, 11.557], [3.076, 6.925, 11.557], [1.543, 2.532, 12.488], [4.613, 2.532, 12.487], [1.539, 4.42, 12.489], [4.614, 4.421, 12.49], [3.077, 7.544, 13.36], [-0.001, 7.548, 13.361], [3.077, 9.442, 13.34], [6.152, 9.448, 13.351], [1.547, 10.038, 14.236], [4.608, 10.044, 14.228], [1.537, 5.085, 14.292], [4.615, 5.087, 14.294], [1.554, 1.862, 14.303], [4.608, 1.864, 14.301], [1.535, 6.938, 14.204], [4.615, 6.94, 14.21], [6.156, 2.554, 15.078], [3.081, 2.59, 15.105], [6.152, 4.387, 15.08], [3.075, 4.427, 15.098], [9.273, 5.278, 17.343], [6.186, 4.57, 17.466], [10.752, 8.184, 16.321], [7.675, 8.093, 16.327], [9.389, 11.804, 17.74], [6.292, 11.112, 17.53], [5.081, 5.624, 20.594], [8.301, 3.699, 20.24], [5.125, 8.905, 19.921], [8.155, 7.152, 20.479], [5.194, 12.291, 20.448], [8.254, 10.446, 20.39], [7.077, 5.517, 23.274], [4.002, 3.839, 23.274], [7.077, 8.872, 23.274], [4.002, 7.195, 23.274], [7.077, 12.228, 23.274], [4.002, 10.55, 23.274], [9.127, 5.517, 26.134], [6.052, 3.839, 26.134], [9.127, 8.872, 26.134], [6.052, 7.195, 26.134], [9.127, 12.228, 26.134], [6.052, 10.55, 26.134]]}, "work_of_adhesion_is_capped": "The calculated work to part is larger than the metal's own work of cohesion, so the work of adhesion is the latter. The work to part is the interface's, and a margin of under about 0.1 J/m² doesn't settle which would break first.", "notes_on_the_results": {"warnings": ["The first layer's atoms have moved sideways against one another by 0.9 Å in rms, so that layer has turned or rearranged under the rest of the film, and the results are for that structure. In PET-MAD this placing takes 1.61 J/m² to part, against a median of 1.61 for all 16.", "In every placing that PET-MAD tried, some atom left its layer, so this interface is not abrupt."]}, "run_times": ["search of a film's placings with PET-MAD (88 atoms): 70 s on 16 vCPUs (AMD EPYC).", "r²SCAN+rVV10 relaxation of a slab, 6 runs (24 to 88 atoms): 38 to 886 s each on 16 vCPUs (AMD EPYC, Intel Xeon).", "r²SCAN+rVV10 levels of a slab (88 atoms): 71 s on 16 vCPUs (Intel Xeon)."]}